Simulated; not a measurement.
{"formula": "Rb3W2Cl9", "space_group": "P6_3/mmc", "property": "refractive index and optical absorption", "method": {"name": "r²SCAN+U+rVV10 by independent particles, moved to HSE06's gap, without excitons, local fields, phonons or spin–orbit coupling", "program": "dft", "known_error": "We have no test on magnets, and in our tests on 54 other crystals with direct gaps over 1.2 eV, it missed the refractive index measured below the gap by 3% on average."}, "notes": ["In a magnet one shift for all transitions is crude, and those within an ion's own shell, which colour many such crystals, are missing. Its magnetic order, with its orbitals, has less symmetry than the given structure, and so adds to any difference between polarisations. Domains, or warmth, would average that part out. If p, d or f levels of W form a band edge, spin–orbit coupling mixes them, which can brighten a weak or forbidden transition, though not one that parity forbids, and can shrink the spread between polarisations.", "Spin–orbit coupling, which is left out, may change the gap and this spectrum.", "The onsets share the error of HSE06's gap. In our one test on a magnet of a 4d or 5d metal HSE06's gap was about 2 eV wider than the measured one, and in 44 magnetic insulators of 3d metals it missed by 0.7 eV on average.", "The remaining notes are on the crystal's structure and ground state.", "The magnetic orders were compared without spin–orbit coupling, which is strong on W, and can change which is lowest.", "r²SCAN+U+rVV10 can choose the wrong magnetic order, or give one to a crystal that really has none."], "caution": "Some of these results are doubtful; see the notes after them.", "values": {"refractive_index_at_long_wavelengths": 1.92, "electronic_permittivity": 3.67, "refractive_index_at_589_nm": 1.98, "refractive_index_at_589_nm_by_polarisation": {"across c": 1.95, "along c": 2.06}, "birefringence_at_long_wavelengths": 0.071, "birefringence_at_589_nm": 0.11, "abbe_number": 16, "onset_of_direct_absorption_at_1_per_μm_eV": 3.21, "onset_above_band_gap_eV": 0.11, "onset_of_direct_absorption_at_10_per_μm_eV": 3.4, "direct_absorption_at_589_nm_per_μm": 0, "efficiency_of_an_ideal_solar_cell_0.5_μm_thick_by_direct_absorption_percent": 2.6}, "structure": {"cell": {"a": 7.056, "c": 17.546}, "sites": [["Rb", "2b", 0, 0, 0.25], ["Rb", "4f", "1/3", "2/3", 0.0697], ["W", "4f", "1/3", "2/3", 0.6651], ["Cl", "6h", 0.4993, 0.9986, 0.25], ["Cl", "12k", 0.1698, 0.3396, 0.5888]], "relaxed_in": "r²SCAN+U+rVV10 (U = 3 eV on W)", "starting_structure": "a calculated one from the Materials Cloud three-dimensional crystals database, as copied in the data set Massive Atomic Diversity"}, "ground_state": {"method": "r²SCAN+U+rVV10", "program": "dft", "energy_above_hull_meV_per_atom": 0, "magnetic_order": "antiferromagnetic"}, "notes_on_the_results": {"notes": ["Every transition is moved down by 0.80 eV, which makes the least direct gap 3.18 eV, as in HSE06. The band gap in HSE06 is 3.10 eV, and without phonons nothing is absorbed between the two.", "The transition across r²SCAN+U+rVV10's least direct gap is weak: its Kane energy 2|p|²/m is 0.04 eV, as a mean over polarisations (0.06 across c and 0.00 along c). That is summed over the 2 transitions within about 0.03 eV of the lowest. The first transition at that point whose mean Kane energy is 1 eV or more lies 0.38 eV higher.", "Some polarisation reaches 1 per μm at 3.19 eV, and at 3.27 eV all of them do, a spread of 0.08 eV. By axis, it is first reached at 3.26 eV across c and 3.19 eV along c.", "Up to 10 eV, the mean ε₂, smoothed, has peaks of 2.0 at 3.6 eV, 3.7 at 6.3 eV, 3.9 at 7.5 eV and 3.6 at 9.3 eV.", "Sunlight (AM1.5G) offers 1.4 mA/cm² above the band gap of 3.10 eV, of which a film 500 nm thick on a mirror, with no reflection at its front, absorbs 1.0 by direct transitions. With only the radiative loss of a perfect absorber with that gap, a film's efficiency would be 2.6%.", "The order of its spins splits polarisations that the given structure makes alike, so the spread of the onsets is unsure, and the birefringence may owe something to that order.", "The remaining notes are on the crystal's structure and ground state.", "The crystal's relaxation began in space group P6_3/m with 28 atoms in the primitive cell, and ended within 0.03 Å of the higher symmetry of space group P6_3/mmc.", "The lowest calculated mixture of competing phases rests on the fitted energy of W, with which that metal's compounds are usually off by 0.1 eV for each of its atoms, and seldom by over 0.3. Alloys and other metal-rich compounds of W are left out in r²SCAN+U+rVV10, and one of them might lower the mixture.", "The ground state's band edges weren't searched for again with spin–orbit coupling, so its gap with that may be too wide.", "The gap in r²SCAN+U+rVV10 may be too narrow, but a U on Mo or W can also open a gap in a crystal that is really a metal.", "A U works against bonds between atoms of Mo or W, and favours moments in their place: in our tests with r²SCAN, it removed the pairs of MoO₂'s measured structure, and took the real La₂Mo₂O₇ from 9 to 67 meV per atom above the hull. Here such atoms have moments and lie near enough to bond, so those moments, the structure and any gap may be false, and the crystal may seem more stable than it is."]}, "run_times": {"this_property": ["HSE06 single point with band energies (56 atoms, 4 k-points, bands at 3 k-points, spin-polarised): 2.5 min on 32 vCPUs (AMD EPYC).", "PBEsol+U single point (56 atoms, 2 k-points, spin-polarised): 30 s on 4 vCPUs (AMD EPYC).", "HSE06 single point (56 atoms, 4 k-points, spin-polarised): 10 min on 32 vCPUs (AMD EPYC).", "r²SCAN+U+rVV10 single point with independent-particle optics (56 atoms, 36 k-points, 309 empty bands, spin-polarised): 95 min on 32 vCPUs (AMD EPYC).", "r²SCAN+U+rVV10 single point with independent-particle optics (56 atoms, 36 k-points, 1 k-point for the optics, 172 empty bands, spin-polarised): 3.9 min on 16 vCPUs (AMD EPYC).", "Together these used 59 vCPU-hours."]}}